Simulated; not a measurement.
{"film": "amorphous In–Ga–Zn oxide (In:Ga:Zn = 1:3:6)", "defect": "one added H", "method": "Plane-wave PAW DFT in VASP 6.6.1, with the potentials In_d, Ga_d_GW, Zn, O and H, at 450 eV, in a periodic amorphous cell of about 72 metal atoms, made self-consistent at the one k-point (¼, ¼, ¼). Each run begins with a rough one in PBEsol, which in a charged cell gives a BRMIX warning, as it starts from neutral atoms. Every run is a single point at a structure that r²SCAN relaxed in our DFT code, in a cell that a learned potential had quenched. A defect's structure is a minimum from a search about one site. It needn't be the lowest there, nor its charge the stable one. The cell has one defect for about 100 O, and a uniform background cancels any charge. Its O are matched to the perfect film's by the least movement, which also names any vacant site, and a distance from the defect is from the nearest of that site and its H. r²SCAN and LAK are meta-GGAs, and HSE06 is a screened hybrid. A shift is a core electron's binding energy, as XPS sees it, less its element's mean in the perfect cell. An initial-state shift has no hole, and is that of the depth of r²SCAN's 1s level, for the metals too. A shift with the hole comes from the cost in total energy of taking an electron from one atom's O 1s, In 3d, Ga 2p or Zn 2p shell and out of the cell, while the valence electrons relax, without spin, and the atoms and the other core electrons are held. That cost less the 1s level's depth is set against its mean over eight O, or two atoms of that metal, drawn at random from the perfect cell, and the difference is added to the initial-state shift. A defect's cell is aligned with the perfect one on the levels of the half of the atoms that lie furthest from the defect. The atoms described are any hydroxyl's O, the nearest metal to any H on metal and, where electrons are trapped, the nearby metal or pair of metals whose spheres gain most s electrons in r²SCAN. Beside an H, those must also match the metals that hold the electrons in our DFT code. If that leaves no O or no metal, the most changed one is added, which is that within 4 Å whose 1s level the defect moves most, up or down. In, Ga and Zn count as bonded to O within 2.65, 2.35 and 2.5 Å, and to H within 2.45, 2.2 and 2.25, and H to O within 1.3.", "film's_making": "The film is modelled by 8 cubic, periodic and stoichiometric cells of 154 atoms, with no surface and no hydrogen of their own. A learned potential cooled each from a melt, at 10 K/ps from 1,900 to 700 K, at no pressure. r²SCAN relaxed the cells to zero pressure, though a cube keeps a shear stress of about 1 GPa, and aged them: it put a vacancy (neutral, and +2) or a proton at each O, or a hydride beside each metal atom, relaxed, undid that and relaxed again, and kept any form that was over 0.04 eV lower with no O–O or metal–metal bond. A wider search can still find lower ones. A sputtered or ALD film isn't made so, and its structure may differ.", "known_errors": "An initial-state shift can have the wrong sign beside a defect: in our first 450 or so defects, r²SCAN's hole added 0.4 to 1.0 eV at a hydroxyl, and took 0.3 to 1.0 eV from a metal with trapped electrons, 0.2 ± 0.1 from a hydride's metal and 0.1 ± 0.2 from an O beside a vacancy. Beside a charged defect that was alone, with no free carriers, the shifts would be roughly 0.2 eV higher for each positive charge and lower for each negative one, which can be 100% of them, and that isn't added. The few drawn atoms leave the zero of the shifts with a hole unsure by about 0.04 eV, or 8% of a shift of 0.5 eV. In five defects' cells, a cutoff of 600 eV or four k-points moved r²SCAN's shifts by at most 0.01 eV, or 2% of their mean size. Between gases, such shifts were within about 5% of those of PySCF with all electrons, though each metal had only two or three gases. No larger cell was tried, and no second code has repeated a film.", "lab_check": "Against hydroxyls' measured O 1s shifts in eight crystalline hydroxides and oxyhydroxides, r²SCAN's were 14% (0.16 eV) off on average, mostly too small, which passes our bar of 25%. LAK's and HSE06's were 12% off. In amorphous InGaZnO₄, ZnGa₂O₄ and ZnAl₂O₄, seven separations of O 1s from a metal's line, less the same in that metal's own oxide, were 92% (0.23 eV) off in r²SCAN, which misses that bar, though the sources themselves scatter by 0.1 to 0.3 eV. The shifts of metal–metal bonds in GaSe and InSe had the right sign and were 33% too small, but are too few for a test. No shift at a vacancy or a hydride was checked.", "series": "XPS shifts: added H atoms in amorphous In–Ga–Zn oxide (In:Ga:Zn = 1:3:6)", "cell": {"name": "cell 7, site 102", "atoms_with_no_defect": "In7 Ga21 Zn42 O84", "side_Å": 12.59, "film's_density_g/cm³": 5.44}, "charge": "+1", "hydrogen_is": "a hydroxyl", "atoms_within_4_Å_of_the_defect_or_described_below,_by_their_numbers_in_this_cell,_xyz_in_Å": "H 154: 0.00 0.00 0.00; O 128: 0.24 -0.84 -0.42; Ga 24: -0.44 -1.07 -2.21; Zn 59: -0.57 -2.38 0.73; O 88: 2.01 1.63 -0.23; O 148: 0.44 0.37 2.58; O 102: -0.39 0.71 -2.84; In 3: 2.93 -0.46 -0.26; Zn 51: 1.49 1.48 -2.20; Zn 49: -1.58 1.89 -1.92; O 120: -0.50 3.00 0.90; O 105: -2.48 -1.90 0.70; O 108: -2.78 1.53 -0.57; In 2: 1.93 1.73 1.97; O 127: -2.57 0.95 2.00; O 74: 2.94 -0.24 1.78; Zn 54: 1.52 -1.37 2.81; Ga 20: -1.17 0.86 3.21; Ga 16: -3.42 -0.38 1.08; O 71: -0.57 -3.55 -0.83; Zn 66: -2.39 2.65 0.98; O 133: 2.91 0.09 -2.29; O 125: -2.09 -1.81 -2.52; O 104: 0.15 -2.82 2.46; O 72: 0.81 -1.83 -3.24", "atoms": [{"line": "O 1s of atom 128", "is": "a hydroxyl's O", "neighbours_(and_how_many_O_each_metal_has)": "Ga at 1.93 Å (4 O), Zn at 2.09 Å (4 O); H at 0.971 Å", "from_the_defect_Å": 0.97, "in_the_perfect_film": "Ga at 1.84 Å (4 O), Zn at 1.96 Å (4 O), In at 2.16 Å (5 O)", "moved_from_there_Å": 0.17, "initial-state_shift_in_r²SCAN_eV": 1.41, "of_which_the_change_from_the_perfect_film_eV": 1.72, "shift_with_the_hole_eV": {"r²SCAN": 2.09, "LAK": 2.26, "HSE06": 2.15}}, {"line": "Ga 2p of atom 24", "is": "the most changed metal within 4 Å", "neighbours": "O at 1.79, 1.83, 1.89 and 1.93 Å; nearest metal Zn at 3.16 Å", "from_the_defect_Å": 2.5, "in_the_perfect_film": "O at 1.82, 1.84, 1.85 and 1.92 Å; nearest metal Zn at 3.06 Å", "moved_from_there_Å": 0.09, "initial-state_shift_in_r²SCAN_eV": 0.37, "of_which_the_change_from_the_perfect_film_eV": 0.48, "shift_with_the_hole_eV": {"r²SCAN": 0.44, "LAK": 0.46, "HSE06": 0.47}}], "other_atoms_within_4_Å": {"columns": "the atom (and its neighbours), its distance from the defect in Å, its initial-state shift in r²SCAN, and the change in that from the perfect film, in eV", "rows": ["Zn 59 (4 O) 2.55 0.02 0.38", "O 88 (In3Zn) 2.60 0.06 0.22", "O 148 (InGaZn) 2.65 -0.29 0.15", "O 102 (GaZn3) 2.96 0.92 0.18", "In 3 (5 O) 2.97 0.17 0.35", "Zn 51 (4 O) 3.04 0.36 0.11", "Zn 49 (3 O) 3.12 0.75 0.08", "O 120 (Zn3) 3.17 -0.45 0.03", "O 105 (InGaZn) 3.20 0.04 0.13", "O 108 (GaZn2) 3.22 0.16 0.11", "In 2 (5 O) 3.25 0.23 0.07", "O 127 (Ga2Zn) 3.39 -0.03 0.06", "O 74 (In3Zn) 3.44 -0.40 0.13", "Zn 54 (5 O) 3.48 -0.36 0.04", "Ga 20 (4 O) 3.52 -0.06 0.07", "Ga 16 (4 O) 3.61 0.34 0.10", "O 71 (GaZn2) 3.69 -0.17 0.27", "Zn 66 (4 O) 3.70 -0.17 0.06", "O 133 (InZn3) 3.70 0.10 0.11", "O 125 (Ga2Zn) 3.74 0.27 0.16", "O 104 (GaZn3) 3.75 0.01 0.08", "O 72 (InGaZn) 3.81 -0.09 0.15"]}, "initial-state_shifts_in_r²SCAN_of_the_cell's_83_O_other_than_a_hydroxyl's": {"mean_change_from_the_perfect_film_of_the_13_within_4_Å_eV": 0.14, "greatest_eV": {"here": 0.92, "at_the_same_sites_in_the_perfect_film": 0.74}, "number_over_+0.8_eV": {"here": 1, "at_the_same_sites_in_the_perfect_film": 0}}, "rough_addition_to_the_shifts_beside_the_defect_if_it_were_alone,_with_no_background_or_free_carriers,_as_a_point_charge_in_the_film's_calculated_static_permittivity_eV": 0.23, "mean_seconds_for_one_hole_on_16_vCPUs,_with_the_last_two_starting_from_r²SCAN's_orbitals": {"the start in PBEsol": 198, "r²SCAN": 228, "LAK": 308, "HSE06": 1893}, "run_times": ["r²SCAN ground state, with core levels and field gradients, in VASP, 2 runs (154 to 155 atoms): 496 to 504 s each on 16 vCPUs (AMD EPYC).", "single points with a core hole in r²SCAN, then LAK, then HSE06, in VASP, 2 runs (155 atoms): 2,332 to 2,928 s each on 16 vCPUs (AMD EPYC, Intel Xeon).", "LAK ground state, with core levels and field gradients, in VASP (155 atoms): 820 s on 16 vCPUs (Intel Xeon).", "HSE06 ground state, with core levels and field gradients, in VASP (155 atoms): 2,726 s on 16 vCPUs (AMD EPYC)."]}